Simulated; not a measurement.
{"formula": "Cu3Fe4V6O24", "space_group": "P1", "property": "surface energy and band edges", "of": {"face": "(0 2 1)", "terminations": ["half a plane of O, with half a plane of O at 0.44 Å, half a plane of O at 0.80 Å, 2 O at 1.14 Å and O at 1.43 Å beneath it as cut", "O, with half a plane of O at 0.49 Å, half a plane of O at 0.87 Å, O at 1.20 Å, half a plane of O at 1.30 Å and O at 1.49 Å beneath it as cut"]}, "method": {"name": "r²SCAN+U (U = 2.5 eV on Fe and 1 eV on V) on a slab", "program": "dft"}, "notes": ["The cut isn't flat, but goes round some atoms.", "The slab's two sides differ, so its energy and stress are their means, and any pair of numbers is in the order of the terminations.", "With a U, the d or f electrons at a face may have several states, and no other was sought.", "The slab is bare and stoichiometric. A learned potential (PET-OMat) chose its cut.", "The remaining notes are on the crystal's structure and ground state.", "r²SCAN+U can choose the wrong magnetic order, or give one to a crystal that really has none."], "caution": "Some of these results are doubtful; see the notes after them.", "structure": {"cell": {"a": 6.576, "b": 8.023, "c": 9.761, "alpha": 106.26, "beta": 103.54, "gamma": 102.26}, "sites": [["Cu", "1a", 0, 0, 0], ["Cu", "1a", 0.272, 0.7817, 0.2792], ["Cu", "1a", 0.7189, 0.2016, 0.7041], ["Fe", "1a", 0.048, 0.7075, 0.5144], ["Fe", "1a", 0.3857, 0.4454, 0.1114], ["Fe", "1a", 0.6251, 0.5515, 0.8929], ["Fe", "1a", 0.9627, 0.2984, 0.4951], ["V", "1a", 0.114, 0.6066, 0.8424], ["V", "1a", 0.2241, 0.156, 0.7733], ["V", "1a", 0.4193, 0.2362, 0.3856], ["V", "1a", 0.5957, 0.7736, 0.6282], ["V", "1a", 0.7835, 0.8464, 0.2328], ["V", "1a", 0.8958, 0.3962, 0.1679], ["O", "1a", 0.0066, 0.2111, 0.671], ["O", "1a", 0.0801, 0.5614, 0.6517], ["O", "1a", 0.1338, 0.5212, 0.1556], ["O", "1a", 0.1364, 0.8225, 0.9278], ["O", "1a", 0.1861, 0.9394, 0.6891], ["O", "1a", 0.211, 0.1916, 0.9577], ["O", "1a", 0.242, 0.2882, 0.478], ["O", "1a", 0.3189, 0.0168, 0.2723], ["O", "1a", 0.3354, 0.537, 0.9272], ["O", "1a", 0.3476, 0.742, 0.4977], ["O", "1a", 0.4475, 0.3633, 0.2733], ["O", "1a", 0.4787, 0.2689, 0.7698], ["O", "1a", 0.5281, 0.7287, 0.2298], ["O", "1a", 0.568, 0.6356, 0.7322], ["O", "1a", 0.6685, 0.2757, 0.5219], ["O", "1a", 0.6743, 0.4592, 0.0767], ["O", "1a", 0.7062, 0.9897, 0.7546], ["O", "1a", 0.7697, 0.7263, 0.5302], ["O", "1a", 0.7961, 0.8114, 0.0486], ["O", "1a", 0.8229, 0.0627, 0.3232], ["O", "1a", 0.8771, 0.1816, 0.0857], ["O", "1a", 0.8824, 0.4814, 0.8576], ["O", "1a", 0.9266, 0.4431, 0.3578], ["O", "1a", 0.9977, 0.7821, 0.3294]], "relaxed_in": "r²SCAN+U (U = 2.5 eV on Fe and 1 eV on V)", "starting_structure": "a measured one from the Crystallography Open Database", "slab": {"atoms": 222, "thickness_A": 18.3, "surface_cell": {"a": 6.58, "b": 23.09, "gamma": 82.9}}}, "values": {"mean_surface_energy_J_per_m2": null, "ionisation_energy_eV": null, "electron_affinity_eV": null}, "ground_state": {"method": "r²SCAN+U", "program": "dft", "energy_above_hull_meV_per_atom": 0, "magnetic_order": "ferrimagnetic", "kind_of_order_is_decided_in_this_method": false}, "notes_on_the_results": {"notes": ["As cut, the slab has an electric field inside, from a polar cut or from charge that passes between its sides, and it wasn't relaxed. Another termination of this face needn't have one. Such a field tilts a slab's levels, and makes its energy depend on its thickness. So its figures are unreliable, and none is given as a value.", "The cut breaks 5.3 Fe–O (1.99 to 2.13 Å) and 4.0 Cu–O (1.87 to 2.19 Å) bonds per nm², besides 0.7 Cu–O (2.67 Å) contacts, for the two new faces together.", "The remaining notes are on the crystal's structure and ground state.", "The crystal's relaxation began in space group P-1 with 37 atoms in the primitive cell, and didn't keep that symmetry.", "The magnetic order is undecided, since the lowest states are too close to rank with confidence.", "The gap depends on the order: in r²SCAN+U and on the same k-points, another state, with opposed spins and no net moment, has a gap that is 0.15 eV narrower.", "The crystal has moments on Cu, which has no U, and in our tests on such compounds the gap in r²SCAN+U was typically a third of HSE06's."], "on_the_method": {"known_error": "None applies, since it gives no value."}}, "run_times": {"this_property": ["The learned potential PET-OMat, first guess at the structure, which DFT may not use (37 atoms): 19 s on 4 vCPUs (Intel Xeon).", "The learned potential PET-OMat, screening and relaxations of candidate slabs, 8 runs: from 9 s (at most 96 atoms) to 13 min (at most 200 atoms, 9 faces) on 16 vCPUs (AMD EPYC), summing to 37 min.", "r²SCAN+U single point, 22 runs (spin-polarised): from 46 s (37 atoms, 32 k-points) to 16 min (185 atoms, 8 k-points, cell with vacuum) on 16 vCPUs (AMD EPYC), summing to 2.0 h.", "r²SCAN+U single point, 4 runs (spin-polarised, cell with vacuum): from 9.0 min (111 atoms, 63 k-points) to 56 min (222 atoms, 27 k-points) on 32 vCPUs, summing to 1.7 h.", "r²SCAN+U relaxation in a fixed cell, 4 runs (spin-polarised, cell with vacuum): from 2.4 min (74 atoms, 6 k-points, 5 steps) to 4.5 min (74 atoms, 24 k-points, 3 steps) on 16 vCPUs (AMD EPYC), summing to 14 min.", "r²SCAN+U relaxation in a fixed cell (111 atoms, 24 k-points, spin-polarised, cell with vacuum, 10 steps): 15 min on 32 vCPUs (AMD EPYC).", "r²SCAN+U single point with band energies, 2 runs (spin-polarised): 33 s (37 atoms, 20 k-points, bands at 1 k-point) and 7.3 min (111 atoms, 15 k-points, bands at 17 k-points, cell with vacuum) on 16 vCPUs (AMD EPYC).", "r²SCAN+U single point with band energies (111 atoms, 54 k-points, bands at 17 k-points, spin-polarised, cell with vacuum): 14 min on 32 vCPUs (AMD EPYC).", "HSE06 single point with band energies (37 atoms, 20 k-points, bands at 2 k-points, spin-polarised): 1.8 min on 32 vCPUs (AMD EPYC).", "HSE06 single point (74 atoms, 6 k-points, spin-polarised, cell with vacuum): 8.0 min on 16 vCPUs (AMD EPYC).", "HSE06 single point (74 atoms, 8 k-points, spin-polarised, cell with vacuum): 9.1 min on 32 vCPUs (AMD EPYC).", "Together these used 126 vCPU-hours.", "These runs were for 7 cuts of its faces together."]}}